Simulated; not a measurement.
{"formula": "HfZrO4", "space_group": "Cmmm", "property": "doping limits", "method": {"name": "r²SCAN supercells of the charged native defects, at one k-point, corrected for their size, and set against HSE06's band edges, with the energies of some that come near setting a limit from a larger supercell of 144 atoms", "program": "VASP 6.6.1, with our DFT code for the band edges and the permittivity, and pydefect 0.10.1 for the correction", "known_error": "Where two crystals' limits differed by 0.75 eV or more, the one with the lower value had reached the higher measured carrier density in 26 of 26 p-type pairs, mostly against three oxides, and 36 of 47 n-type ones, and in wide gaps the limits can be too hopeful by 0.7 eV or more."}, "notes": ["The limits are from vacancies of Hf, Zr and O; interstitial Hf, Zr and O; the antisites O on Hf, O on Zr, Hf on O and Zr on O. Net charges are in brackets, with any spin. With its electrons paired, each is taken at its usual charges, or, if it has none, at growing charges of both signs, up to one that is too great for it, and beyond 4 only as far as its ions' full charges lead. Unpaired electrons are tried where one of those states has a level for them. A listed state needn't be the defect's stable one anywhere in the gap, and at a high charge may include carriers that the host traps beside it. The supercell has 72 atoms, and its images lie 9.7 Å apart. There, at one mean-value k-point, away from Γ, VASP relaxed 95 defect structures with PBEsol, and then, with r²SCAN, each defect's best at each charge that it held. A relaxation stops, often at its first step in the second functional, once it is predicted to gain under 4 meV more in the first or 8 meV in the second, and that gain is counted. One that runs out of steps may have up to 50 meV left. The size correction (after Kumagai and Oba) uses a static permittivity of 27 to 32 by axis.", "A limit is the Fermi level at which the first of these native defects costs nothing, and says nothing of whether a dopant dissolves or is shallow.", "The remaining notes are on the crystal's structure and ground state.", "The gap in r²SCAN is typically 20 to 30% too narrow, by our tests."], "caution": "Some of these results are doubtful; see the notes after them.", "values": {"host_band_gap_eV": 5.3, "p_type_limit_above_valence_band_eV": 0.99, "n_type_limit_below_conduction_band_eV": -0.05, "growth_for_these_limits": "the best for each doping", "are_only_lower_bounds": true}, "structure": {"cell": {"a": 6.856, "b": 6.871, "c": 3.238}, "sites": [["Hf", "2a", 0, 0, 0], ["Zr", "2c", 0.5, 0, 0.5], ["O", "4g", 0.3043, 0, 0], ["O", "4j", 0, 0.1935, 0.5]], "relaxed_in": "r²SCAN", "starting_structure": "a calculated one from the Materials Project"}, "ground_state": {"method": "r²SCAN", "program": "our DFT code", "energy_above_hull_meV_per_atom": 52, "magnetic_order": "none"}, "notes_on_the_results": {"notes": ["Aligned by the mean electrostatic potential, HSE06's valence-band top lies 0.70 eV below r²SCAN's, and its conduction-band bottom 0.43 eV above r²SCAN's, whose gap is 4.17 eV with the supercell's settings. These values leave out spin–orbit coupling, which hardly changes the ground state's gap. HSE06 can make a gap this wide too narrow, and both limits too hopeful. In our tests the limits were up to 0.7 eV too hopeful in main-group oxides and nitrides, and the gaps fell shortest in salts, while those of titanates and a tantalate were about right. The chemical potentials are bounded by the crystal's competing phases, calculated in our DFT code with r²SCAN at 0 K, and by O₂ at 1000 K and 1 bar, with free energies from CODATA and the NIST-JANAF tables. Any lower form of its own formula is ignored. These energies put the crystal 52 meV per atom above its competing phases of other formulas, so it is taken as level with them, which narrows the chemical potentials' range or fixes them. No growth is in equilibrium with so unstable a crystal. Its own atoms' chemical potentials are on average 0.05 eV higher than those that are used, and one element's may be many times that, which could shift a limit either way.", "With r²SCAN, VASP also relaxed the defects that come within 0.2 eV of setting a limit in a larger supercell, of 144 atoms whose images lie 13.7 Å apart, and corrected them likewise. That changed their energies by −0.03 eV for interstitial Hf (4+), +0.04 eV for interstitial Zr (4+), +0.11 eV for interstitial O (3−, spin 1/2), +0.31 eV for the Hf vacancy (4−), +0.15 eV for the Zr vacancy (4−), +0.81 eV for O on Hf (6−), +0.71 eV for O on Zr (6−) and +0.04 eV for interstitial O (2−). The results include those changes, while the structures and the other defects' energies are the first cell's. The first cell alone gave a p-type limit of 0.98 eV and an n-type limit of −0.01 eV. In our tests, doubling the cell once more moved such defects' pinning levels by 0.03 eV on average, either way, and by 0.16 at most.", "p-type limit: 0.99 eV, counted from the valence-band top into the gap. With the Fermi level there, interstitial Hf (4+) costs nothing. This is with chemical potentials, counted from the elements at 0 K, of −9.21 eV for Hf, −9.03 eV for Zr and −1.10 eV for O, in equilibrium with O₂ gas at 1000 K and 1 bar, solid HfO₂ from the Materials Project and solid ZrO₂ from the Materials Project.", "In that growth, with the Fermi level at the valence-band top, the formation energies, in the order in which the donors would pin it, are −3.94 eV for interstitial Hf (4+), −3.46 eV for interstitial Zr (4+), −1.31 eV for the O vacancy (2+), −3.33 eV for Hf on O (6+), −3.01 eV for Zr on O (6+), −1.15 eV for Hf on O (5+, spin 1/2), −0.87 eV for Zr on O (5+, spin 1/2), −0.13 eV for interstitial Hf (3+, spin 1/2), −0.01 eV for interstitial Zr (3+, spin 1/2), 1.64 eV for Hf on O (4+), 2.09 eV for Zr on O (4+), 5.14 eV for Hf on O (3+, spin 1/2), 5.29 eV for Zr on O (3+, spin 1/2), 2.06 eV for the O vacancy (+, spin 1/2), 8.88 eV for Zr on O (2+), 8.94 eV for Hf on O (2+), 9.48 eV for O on Zr (+, spin 1/2), 12.82 eV for Zr on O (+, spin 1/2) and 13.10 eV for Hf on O (+, spin 1/2). Interstitial Hf (4+) has 6 O at 1.99 to 2.10 Å.", "n-type limit: −0.05 eV, counted from the conduction-band bottom into the gap, and so inside the band. Only with the Fermi level there would interstitial O (3−, spin 1/2) cost nothing. In a gap this wide, the error in that edge leaves it open whether n-type doping is hindered. This is with chemical potentials, counted from the elements at 0 K, of −0.57 eV for Hf, −0.39 eV for Zr and −5.42 eV for O, in equilibrium with solid HfO₂ from the Materials Project, solid ZrO₂ from the Materials Project and solid ZrO (structure by analogy). The limit depends on how stable solid ZrO really is, for which only a predicted structure was used.", "In that growth, with the Fermi level at the conduction-band bottom, the formation energies, in the order in which the acceptors would pin it, are 0.14 eV for interstitial O (3−, spin 1/2), 0.51 eV for the Zr vacancy (4−), 0.53 eV for the Hf vacancy (4−), 0.46 eV for interstitial O (2−), 1.89 eV for O on Hf (6−), 1.95 eV for O on Zr (6−), 2.39 eV for Zr on O (5−, spin 1/2), 3.09 eV for Hf on O (5−, spin 1/2), 2.48 eV for Zr on O (4−, spin 1), 3.01 eV for Hf on O (4−, spin 1), 4.25 eV for O on Hf (5−, spin 1/2), 4.41 eV for O on Zr (5−, spin 1/2), 2.82 eV for Zr on O (3−, spin 1/2), 3.29 eV for Hf on O (3−, spin 1/2), 6.43 eV for O on Hf (4−), 3.24 eV for Zr on O (2−), 6.67 eV for O on Zr (4−), 3.83 eV for Hf on O (2−, spin 1), 10.31 eV for O on Hf (3−, spin 1/2), 10.39 eV for O on Zr (3−, spin 1/2), 3.67 eV for Zr on O (−, spin 1/2), 3.99 eV for interstitial O (−, spin 1/2), 4.20 eV for Hf on O (−, spin 1/2), 13.96 eV for O on Zr (2−), 14.01 eV for O on Hf (2−), 17.59 eV for O on Zr (−, spin 1/2) and 17.69 eV for O on Hf (−, spin 1/2). Where a defect costs more at a greater charge, by these energies it never takes that charge with the Fermi level in the gap. Interstitial O (3−, spin 1/2) has 2 Hf at 2.13 to 2.25 Å, 2 Zr at 2.20 to 2.25 Å and 4 O at 2.31 to 2.60 Å, and one O atom has moved 1.2 Å away from it.", "O on Hf (2+), O on Hf (+) and O on Zr (2+) are left out, since each doesn't hold that charge here, and takes electrons from the valence band or from distant atoms. Whether a defect holds a charge was tested only in PBEsol or r²SCAN, so a state that is left out might be held with the Fermi level between r²SCAN's band edge and HSE06's. A hole or an electron in a wide orbital that is made of a band's own states is taken to move with that band's edge from r²SCAN to HSE06. The formation energies above include that change, which is 0.70 eV for O on Zr (+, spin 1/2).", "A self-trapped electron in the perfect crystal, which isn't counted here, costs nothing with the Fermi level 0.37 eV below the conduction-band bottom, so by this method it pins the Fermi level there first.", "The remaining notes are on the crystal's structure and ground state.", "Another structure of this formula, one from the Materials Project in space group I4_1md, lies 15 meV per atom below the crystal."]}, "run_times": {"this_property": ["Our DFT code, r²SCAN single point (6 atoms, 128 k-points): 6 s on 4 vCPUs (AMD EPYC).", "Our DFT code, HSE06 single point (6 atoms, 64 k-points): 6 s on 16 vCPUs (AMD EPYC).", "Our DFT code, r²SCAN single point with band energies (6 atoms, 216 k-points, bands at 4 k-points): 4 s on 4 vCPUs (AMD EPYC).", "Our DFT code, r²SCAN DFPT Γ-point phonons, permittivity and Born charges with their ground state (6 atoms, 128 k-points, 128-point k-mesh for the density and further k-points of its own for the field's response): 28 s on 4 vCPUs (AMD EPYC).", "pydefect, finite-size charge corrections, 155 runs: 2 to 4 s each on 4 vCPUs, summing to 5.9 min.", "Its runs, timed or not, include those on the perfect crystal, and any on an element, but not those behind its hull of competing phases."]}}